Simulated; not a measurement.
{"formula": "Na2AgSbCl6", "space_group": "R3", "property": "Mössbauer parameters", "of": {"nucleus": "121Sb"}, "method": {"name": "r²SCAN+rVV10", "program": "dft", "known_error": "In our tests its isomer shifts missed 16 measured ones by 0.5 mm/s on average, and its quadrupole couplings missed 83 measured ones of various elements, three of them Sb's, by 10% in the median."}, "notes": ["The parameters are for atoms at rest. Velocities are for the γ ray of 37.13 keV. The coupling is eQVzz, for the ground level's tabulated quadrupole moment Q of −543 mb (Stone, IAEA, INDC(NDS)-0833, 2021).", "The isomer shift is against InSb, from the density at the nucleus by a straight line that is fitted to the measured shifts of 16 sites. In our tests that line put InSb itself at +0.47 mm/s, and not at zero. How well it ranks similar crystals hasn't been tested.", "Spin–orbit coupling is left out, which can move the gradients at and beside Sb. In our tests it moved some heavy elements' by next to nothing, and Bi's in Bi₂Se₃ by over half.", "The remaining notes are on the crystal's structure and ground state.", "r²SCAN+rVV10 puts Cu's and Ag's filled d levels too high, so such a compound's gap is typically 1 to 2 eV too narrow, and can close."], "values": {"sites": {"Sb": {"isomer_shift_mm_per_s": -10.63, "quadrupole_coupling_mm_per_s": -0.11, "Vzz_1e21_V_per_m2": 0.24, "asymmetry": 0, "Vzz_axis": "along c"}}}, "structure": {"cell": {"a": 6.873, "c": 18.449}, "sites": [["Na", "3a", 0, 0, 0], ["Na", "3a", 0, 0, 0.4921], ["Ag", "3a", 0, 0, 0.1974], ["Sb", "3a", 0, 0, 0.6895], ["Cl", "9b", 0.0351, 0.3463, 0.7656], ["Cl", "9b", 0.0346, 0.6746, 0.2658]], "relaxed_in": "r²SCAN+rVV10", "starting_structure": "a calculated one from the Alexandria database"}, "ground_state": {"method": "r²SCAN+rVV10", "program": "dft", "energy_above_hull_meV_per_atom": 30, "magnetic_order": "none"}, "notes_on_the_results": {"notes": ["By Löwdin's projections, Sb's valence shell holds 1.96 s and 1.93 p electrons, of which the p orbital along the axis of Vzz holds 0.64 electrons, and the two across it 0.64 each on average. These counts move charge from anions to cations, so they compare only between sites with like neighbours, and to about 0.03 electron. In our tests an imbalance of under 0.2 electron followed the gradient poorly. In a few test crystals an s electron was worth about −19 mm/s of shift, and a p electron +1."]}, "run_times": {"this_property": ["r²SCAN+rVV10 single point with electric field gradients (10 atoms, 196 k-points): 39 s on 4 vCPUs (Intel Xeon).", "r²SCAN+rVV10 single point (10 atoms, 196 k-points): 48 s on 4 vCPUs (Intel Xeon).", "Together these used 5.8 vCPU-minutes."]}}